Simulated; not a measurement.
{"formula": "SnO", "space_group": "P4/nmm", "property": "a dopant's or impurity's charge states, levels and formation energy", "of": {"defect": "Pt on Sn's site"}, "series": ["Guests on Sn's site in SnO (P4/nmm)", "Pt on Sn's site in different crystals"], "results": {"r²SCAN+rVV10": {"method": {"name": "r²SCAN+rVV10 supercell at one k-point, searched from several starting structures in PBEsol, corrected for its size, and set against HSE06's band edges, with the energies of the states that are stable or nearly so from a larger supercell of 100 atoms at four k-points", "program": "VASP 6.6.1 for the supercells and the alignment of the band edges, and our DFT code for the host's permittivities, gap in HSE06 and competing phases, with our own scripts for the search, the relaxations and the size correction", "known_error": "As it's run here, against 33 measured levels of 4d and 5d metals on a site (21 in Si or Ge), this method was 0.18 eV off on average, or 14% of the gap (35% at worst), and mostly too high, where guessing mid-gap is 26% off. Any that it didn't find in the gap (5) count as at its edge. That passed our mark. For impurities of all sorts it missed our pass mark in Ge, since it lacked over a fifth of the levels and it often mistook the change from one guest to another: 29 levels were 24% of the gap off on average, and mostly too high. The tests of the method as it's run here weren't blind: the calculation, and our rules for which values count, were refined after results on those cases had been seen, though nothing was fitted to them. Formation energies were checked only for 8 interstitial 3d metals in Si, and were 0.43 eV (16%) from measured ones on average, and mostly too low.", "formation_energies": "They are VASP's, all lowered by 0.02 eV, which is our DFT code's difference from it on single points at a charge of 0, each with its own elements. That is because VASP's PAW files here are lighter."}, "values": {"host_band_gap_in_HSE06_eV": 0.27, "stable_charges": [0], "further_charges_may_be_stable": true, "transition_levels": [], "formation_energy_with_fermi_level_at_valence_band_top_eV": {"0": 4.3}, "formation_energy_with_fermi_level_in_mid_gap_eV": 4.3, "growth_for_these_energies": {"favours_the_defect": "most", "chemical_potentials_from_elements_at_0_K_eV": {"Pt": -1.37, "Sn": 0.0}, "in_equilibrium_with": ["the phases into which the crystal would decompose, in its place", "elemental Sn", "solid PtSn₂ from the Materials Project"]}}, "bader_charges": {"method": "Bader's partition of r²SCAN+rVV10's density in our DFT code, on VASP's structures and spins, in units of e. They are usually much smaller than formal charges.", "by_the_cell's_charge": {"0": {"guest": 0.78, "atom_that_it_replaces": 1.33, "nearest_neighbours": [{"element": "O", "count": 4, "mean_charge": -1.21, "in_the_perfect_crystal": -1.33}]}}}, "second_code": {"method": "Our DFT code repeated the stable states in r²SCAN+rVV10 as single points on VASP's structures and spins, with its own PAW files and its own energies of the elements. It then searched each for a lower electronic state, with the spin free and the atoms held. The structures, the band edges, any change in a larger supercell and any hydrogen-like estimate are taken from the first calculation, so those aren't checked.", "formation_energy_from_the_elements_in_mid_gap": {"VASP_eV": 2.95, "dft_eV": 2.93, "difference_as_percent": -0.6}, "search_by_charge": {"0": "It found no state more than 0.05 eV lower."}}}, "HSE06": {"method": {"name": "HSE06 supercell at one k-point, with the atoms relaxed from where r²SCAN+rVV10 left them after a search in PBEsol, and corrected for its size, with r²SCAN+rVV10's changes of energy in a larger supercell of 100 atoms at four k-points", "program": "Our DFT code, after the semilocal runs in VASP 6.6.1, with our own scripts for the search, the relaxations and the size correction", "known_error": "As it's run here, against 33 measured levels of 4d and 5d metals on a site (21 in Si or Ge), this method was 0.12 eV off on average, or 10% of the gap (32% at worst), and mostly too high, where guessing mid-gap is 26% off. Any that it didn't find in the gap (6) count as at its edge. That passed our mark. For impurities of all sorts it missed our pass mark in Ge, since it lacked over a fifth of the levels and it often mistook the change from one guest to another: 30 levels were 24% of the gap off on average, and mostly too high. The tests of the method as it's run here weren't blind: the calculation, and our rules for which values count, were refined after results on those cases had been seen, though nothing was fitted to them."}, "values": {"host_band_gap_eV": 0.33, "stable_charges": [0], "further_charges_may_be_stable": true, "transition_levels": []}}, "DD-RSH-CAM": {"method": {"name": "DD-RSH-CAM supercell at one k-point, with the atoms relaxed from where r²SCAN+rVV10 left them after a search in PBEsol, and corrected for its size, with r²SCAN+rVV10's changes of energy in a larger supercell of 100 atoms at four k-points", "program": "Our DFT code, after the semilocal runs in VASP 6.6.1, with our own scripts for the search, the relaxations and the size correction", "known_error": "As it's run here, against 31 measured levels of 4d and 5d metals on a site (21 in Si or Ge), this method was 0.17 eV off on average, or 13% of the gap (32% at worst), and mostly too high, where guessing mid-gap is 25% off. Any that it didn't find in the gap (6) count as at its edge. That passed our mark. It gave no value for 2 more. For impurities of all sorts it missed our pass mark in Ge, since it lacked over a fifth of the levels and it often mistook the change from one guest to another: 30 levels were 23% of the gap off on average, and mostly too high. The tests of the method as it's run here weren't blind: the calculation, and our rules for which values count, were refined after results on those cases had been seen, though nothing was fitted to them."}, "values": {"host_band_gap_eV": 0.56, "stable_charges": [0], "further_charges_may_be_stable": true, "transition_levels": []}}}, "agreement": "The functionals r²SCAN+rVV10, HSE06 and DD-RSH-CAM agree that this defect stays neutral, with no donor or acceptor level. Further charges may be stable in each. These results aren't independent: the hybrids start from r²SCAN+rVV10's structures and spins, or from each other's, and try no other charge, and r²SCAN+rVV10 takes HSE06's band edges.", "formation_energy_from_the_elements_in_mid_gap": {"about": "The guest comes from its element at 0 K, and any atom that it replaces returns to its own, so no compound limits their chemical potentials. The Fermi level is in the middle of HSE06's gap, and each method has its own lowest charge there. The elements have r²SCAN's structures and magnetic orders in each method, but for weak moments and moves worth under 0.05 eV, and any change that r²SCAN found in a larger supercell is added in each. Unless it's noted otherwise, the r²SCAN and rev-vdW-DF2 values are VASP's, shifted by our DFT code's difference from it on single points in r²SCAN. The HSE06 value comes from the same code and supercells as its levels, with no dispersion forces. The rev-vdW-DF2 value comes from single points in VASP on r²SCAN's structures and spins, at each charge within 0.5 eV of the lowest in r²SCAN. HSE06's and rev-vdW-DF2's formation energies haven't been checked against measurements. HSE06's value rests on elemental Pt, and a hybrid is poorly suited to a metal with partly filled d bands.", "r²SCAN+rVV10": {"program": "VASP, shifted towards our DFT code", "charge": 0, "energy_eV": 2.93}, "HSE06": {"program": "our DFT code", "charge": 0, "energy_eV": 2.31, "by_charge_with_fermi_level_at_valence_band_top_eV": {"0": 2.31}}, "rev-vdW-DF2": {"program": "VASP, shifted towards our DFT code", "charge": 0, "energy_eV": 3.0}, "agreement": {"on_the_sign": "they agree", "spread_eV": 0.69, "spread_as_percent_of_the_mean_size": 25}}, "explaining_quantities": {"about": "These are for the first supercell, and the charges that came out stable, except those whose energy is only an estimate. Each functional relaxes from the last one's structure, and stops once it's predicted to gain under 8 meV more (16 in r²SCAN, after its first step), so distances may be a few hundredths of an Å off its own minimum, or still the last one's. One k-point can split bonds that should be equal, by as much as 6% for a soft centre in a narrow gap, and so a splitting of that size doesn't show a real distortion. A guest's move off its site may be false too. Orbitals are Kohn–Sham ones at the supercell's one k-point, which misses the band edges, and count from that functional's own valence-band top with no correction for the cell's charge, so they aren't transition levels. The nearest atoms needn't all be bonded.", "host_band_edges_on_r²SCAN+rVV10's_structure_with_the_mean_potentials_aligned": {"r²SCAN+rVV10": {"valence_band_top_eV": 0.0, "conduction_band_bottom_eV": 0.03}, "HSE06": {"valence_band_top_eV": -0.16, "conduction_band_bottom_eV": 0.11}}, "host_static_permittivity_in_r²SCAN_principal_values": [12.6, 22.2, 22.2], "r²SCAN+rVV10": {"moments_and_shares": "within VASP's atomic spheres", "nearest_atoms_of_the_replaced_atom_Å": {"O": [2.22, 2.22, 2.22, 2.22]}, "by_charge": {"0": {"nearest_atoms_Å": {"O": [2.02, 2.02, 2.02, 2.02]}, "guest_off_its_site_Å": 0.9, "largest_move_of_a_host_atom_Å": 0.13, "the_cell's_moment_μB": 0, "highest_filled_orbital": {"eV": -0.28, "percent_on_the_guest": 3}, "lowest_empty_orbital": {"eV": 1.03, "percent_on_the_guest": 7}}}}, "HSE06": {"moments_and_shares": "Hirshfeld's and Voronoi's, in our DFT code", "nearest_atoms_of_the_replaced_atom_Å": {"O": [2.21, 2.21, 2.21, 2.21]}, "by_charge": {"0": {"nearest_atoms_Å": {"O": [2.0, 2.0, 2.0, 2.0]}, "guest_off_its_site_Å": 0.94, "largest_move_of_a_host_atom_Å": 0.12, "the_cell's_moment_μB": 0, "highest_filled_orbital": {"eV": -0.34, "percent_on_the_guest": 1}, "lowest_empty_orbital": {"eV": 1.42, "percent_on_the_guest": 2}}}}, "DD-RSH-CAM": {"moments_and_shares": "Hirshfeld's and Voronoi's, in our DFT code", "nearest_atoms_of_the_replaced_atom_Å": {"O": [2.2, 2.2, 2.2, 2.2]}, "by_charge": {"0": {"nearest_atoms_Å": {"O": [2.0, 2.0, 2.0, 2.0]}, "guest_off_its_site_Å": 0.93, "largest_move_of_a_host_atom_Å": 0.12, "the_cell's_moment_μB": 0, "highest_filled_orbital": {"eV": -0.33, "percent_on_the_guest": 1}, "lowest_empty_orbital": {"eV": 1.67, "percent_on_the_guest": 2}}}}}, "structure": {"host": {"relaxed_in": "r²SCAN+rVV10", "relaxed_by": "our DFT code", "origin_choice": 2, "cell": {"a": 3.795, "c": 4.767}, "sites": [["Sn", "2c", 0.25, 0.25, 0.2403], ["O", "2a", 0.75, 0.25, 0]], "starting_structure": "a measured one from the Crystallography Open Database"}, "defect_in_r²SCAN+rVV10": {"supercell_vectors_Å": [[7.589, -3.795, 4.767], [3.795, 7.589, -4.767], [-3.795, 7.589, 4.767]], "the_16_nearest_atoms_from_the_guest_by_charge_Å": {"0": [["O", 1.99, 0.01, -0.33], ["O", -2.0, -0.01, -0.31], ["O", 0.0, 2.0, -0.32], ["O", 0.0, -2.0, -0.31], ["Sn", 1.96, -1.97, -1.44], ["Sn", 1.96, 1.97, -1.43], ["Sn", -1.97, 1.96, -1.43], ["Sn", -1.98, -1.97, -1.42], ["Sn", 3.77, 0.0, 0.91], ["Sn", 0.0, 3.79, 0.91], ["Sn", 0.01, -3.79, 0.92], ["Sn", -0.03, -0.02, -3.9], ["Sn", -3.8, 0.01, 0.92], ["Sn", 1.86, 1.87, 3.31], ["O", 3.8, -1.92, -0.23], ["O", 3.8, 1.93, -0.23]]}}}, "notes": {"on all the methods": ["Charges from +4 to 0 were calculated, in a supercell of 48 atoms whose images lie 9.7 Å apart. There, at one mean-value k-point, away from Γ, VASP relaxed 22 defect structures with PBEsol, and then, with r²SCAN+rVV10, the best at each charge that the defect held. A relaxation stops, often at its first step in the second functional, once it is predicted to gain under 4 meV more in the first or 8 meV in the second (16 after its first step), and that gain is counted. One that runs out of steps may have up to 50 meV left. The size correction (after Kumagai and Oba) uses a static permittivity of 13 to 22 by axis. That permittivity may not be converged. Of the structures in PBEsol, 12 began from random distortions, at a charge of 0, and ten of these came to no usable end. Where PBEsol left other forms near the best there, the lowest few were relaxed in r²SCAN+rVV10 too. That stage found no clearly lower state that is counted.", "Only the nearest neighbours are listed, so longer bonds may be left out.", "Every value leaves out spin–orbit coupling. It is strong in the 5d shell of Pt, so any level or spin that involves that shell is less sure.", "The host was relaxed with its symmetry kept. On a coarser k-mesh that both codes took, VASP's gap with the supercell's PAW files differs from our DFT code's in HSE06 by +0.017 eV (+6.2%), and in DD-RSH-CAM by +0.030 eV (+8.4%).", "DD-RSH-CAM's share of exact exchange comes from the electronic permittivity in r²SCAN, and wasn't made self-consistent. Fitted to the screening in the random-phase approximation on r²SCAN's bands, its inverse range is 1.30 Å⁻¹.", "The search can still miss a lower structure. In 91 settled defects of a random sample, twelve further random starting structures at each charge that they held lowered the least energy at some Fermi level by over 0.1 eV in 11, in r²SCAN's first supercell. The median of those falls was 0.4 eV (17% of the gap), and the largest 1.9 eV. Counting unstable charges too, 27 of 424 states fell by over 0.1 eV. This record's values include no such further random structures.", "To scale any error here, 0.1 eV is 37% of this crystal's gap in HSE06. The tests and other runs of ours that the methods' notes cite mostly used earlier builds of the programs."], "on r²SCAN+rVV10": ["Aligned by the mean electrostatic potential, HSE06's valence-band top lies 0.16 eV below r²SCAN+rVV10's, and its conduction-band bottom 0.08 eV above r²SCAN+rVV10's, whose gap is 0.03 eV with the supercell's settings. Since its bands meet or nearly do, r²SCAN+rVV10's edges needn't be the same states as HSE06's, so whatever rests on them is rough. Unless it is said below, a deep level stays put while those edges move, so its depth changes by that edge's shift.", "With r²SCAN+rVV10, VASP also relaxed the states that are stable or nearly so in a larger supercell, of 100 atoms whose images lie 12.3 Å apart, and corrected them likewise. That changed their energies by +0.06 eV at 0. In that cell they and the perfect crystal were last relaxed with four k-points in place of one, which by itself changed their energies by up to 0.01 eV. The results include those changes, while the structures are the first cell's. Any other charge takes the change of the nearest one that was repeated. Counting from the valence-band top, the first cell alone gave no level in the gap.", "The defect is neutral at every Fermi level, with no level in the gap.", "At a charge of 0, it has 4 O at 2.02 Å, where Sn had 4 O at 2.22 Å, and lies 0.9 Å off the site.", "These energies put the crystal 40 meV per atom above its competing phases of other formulas, so it is taken as level with them, which narrows the chemical potentials' range or fixes them.", "Where Pt has a partly filled d or f shell, its levels are less sure, since r²SCAN misplaces such a shell. No run was made at a negative charge, since the search stops where PBEsol shows no level of the defect's own for more electrons, so such a state isn't ruled out.", "O₂ is taken as no richer than at 1000 K and 1 bar, and all else is at 0 K.", "The chemical potentials rest on energies at 0 K in r²SCAN+rVV10, by our DFT code, of the elements, the host and any competing phases, each relaxed within its symmetry and searched for lower magnetic states in small cells. Those phases were picked from lists of known and predicted crystals by earlier calculations and learned potentials' estimates, so one may have been missed. Unmeasured cells that seem to be only the host with a little of the guest weren't counted."], "on HSE06": ["Our DFT code then relaxed the perfect cell and one of the defect's structures in HSE06, on the same lattice but without dispersion forces. The perfect cell's atoms moved by up to 0.02 Å, which gained 0.05 eV, and the defect's structures were given the same moves beforehand. The valence-band top and the gap of 0.33 eV are HSE06's by our DFT code for the crystal's own cell, whose atoms were relaxed likewise, but on a k-mesh and with its symmetry kept. That widened the gap by 0.06 eV.", "At each structure's end our DFT code searched for a lower electronic state, with the net spin free. The atoms were held in that search, so it can miss a state that is lower only once they have moved. For the states that count it found none more than 0.03 eV lower.", "With r²SCAN+rVV10, VASP also relaxed the states that are stable or nearly so in a larger supercell, of 100 atoms whose images lie 12.3 Å apart, and corrected them likewise. That changed their energies by +0.06 eV at 0. In that cell they and the perfect crystal were last relaxed with four k-points in place of one, which by itself changed their energies by up to 0.01 eV. HSE06 wasn't run in that cell, and its energies at those charges are given the same changes. Any other charge takes the change of the nearest one that was repeated.", "The defect is neutral at every Fermi level, with no level found in the gap. No positive state was found to be stable in the gap. No negative state was found to be stable in the gap.", "Counting from the valence-band top, the study from r²SCAN+rVV10's energies, in HSE06's gap of 0.27 eV on r²SCAN's structure, has no level in the gap.", "At a charge of 0, it has 4 O at 2.00 Å, where Sn had 4 O at 2.21 Å, and lies 0.9 Å off the site.", "The defect's own relaxation in HSE06 gained 0.02 eV at 0.", "Where Pt has a partly filled d or f shell, its levels are less sure, since its starting structures and spins come from semilocal functionals, and a hybrid too can misplace such a shell. No run was made at a negative charge, since the search stops where PBEsol shows no level of the defect's own for more electrons, so such a state isn't ruled out."], "on DD-RSH-CAM": ["Our DFT code then relaxed the perfect cell and one of the defect's structures in DD-RSH-CAM, on the same lattice but without dispersion forces. The perfect cell's atoms moved by up to 0.03 Å, which gained 0.26 eV, and the defect's structures were given the same moves beforehand. The valence-band top and the gap of 0.56 eV are DD-RSH-CAM's by our DFT code for the crystal's own cell, whose atoms were relaxed likewise, but on a k-mesh and with its symmetry kept. That widened the gap by 0.20 eV. DD-RSH-CAM's share of exact exchange falls from 100% at short range to 13% at long range, which is the inverse of the crystal's electronic permittivity, and is half way between at 0.4 Å.", "At each structure's end our DFT code searched for a lower electronic state, with the net spin free. The atoms were held in that search, so it can miss a state that is lower only once they have moved. For the states that count it found none more than 0.03 eV lower.", "With r²SCAN+rVV10, VASP also relaxed the states that are stable or nearly so in a larger supercell, of 100 atoms whose images lie 12.3 Å apart, and corrected them likewise. That changed their energies by +0.06 eV at 0. In that cell they and the perfect crystal were last relaxed with four k-points in place of one, which by itself changed their energies by up to 0.01 eV. DD-RSH-CAM wasn't run in that cell, and its energies at those charges are given the same changes. Any other charge takes the change of the nearest one that was repeated.", "The defect is neutral at every Fermi level, with no level found in the gap. No positive state was found to be stable in the gap. No negative state was found to be stable in the gap.", "Counting from the valence-band top, the study from r²SCAN+rVV10's energies, in HSE06's gap of 0.3 eV, has no level in the gap.", "At a charge of 0, it has 4 O at 2.00 Å, where Sn had 4 O at 2.20 Å, and lies 0.9 Å off the site.", "The defect's own relaxation in DD-RSH-CAM gained 0.02 eV at 0.", "Where Pt has a partly filled d or f shell, its levels are less sure, since its starting structures and spins come from semilocal functionals, and a hybrid too can misplace such a shell. No run was made at a negative charge, since the search stops where PBEsol shows no level of the defect's own for more electrons, so such a state isn't ruled out.", "In our tests on oxides of Zn, Cd or main-group metals, DD-RSH-CAM's gap was usually wider than the measured one, in nine of them by 0.7 eV on average. So this gap may be too wide, and levels may lie nearer one edge or both than is given."]}, "run_times": ["HSE06 single point, with a search for lower states, in our DFT code (48 atoms): 163 s on 8 vCPUs (AMD EPYC).", "HSE06 relaxation, with a search for lower states, in our DFT code, 2 runs (48 atoms): 127 to 304 s each on 8 vCPUs (AMD EPYC).", "HSE06 band edges of the host in our DFT code (4 atoms): 5 s on 16 vCPUs (AMD EPYC).", "HSE06 relaxation of the host's own cell in our DFT code (4 atoms): 30 s on 8 vCPUs (Intel Xeon).", "HSE06 band edges of the host in our DFT code (4 atoms): 15 s on 8 vCPUs (AMD EPYC).", "DD-RSH-CAM single point, with a search for lower states, in our DFT code (48 atoms): 249 s on 8 vCPUs (AMD EPYC).", "DD-RSH-CAM relaxation, with a search for lower states, in our DFT code, 2 runs (48 atoms): 233 to 835 s each on 8 vCPUs (AMD EPYC, Intel Xeon).", "DD-RSH-CAM band edges of the host in our DFT code (4 atoms): 12 s on 16 vCPUs (AMD EPYC).", "DD-RSH-CAM relaxation of the host's own cell in our DFT code (4 atoms): 20 s on 8 vCPUs (AMD EPYC).", "DD-RSH-CAM band edges of the host in our DFT code (4 atoms): 45 s on 8 vCPUs (Intel Xeon).", "HSE06 single point of a reference in our DFT code, 2 runs (1 to 2 atoms): 17 to 22 s each on 8 vCPUs (AMD EPYC).", "r²SCAN+rVV10 single point, with a search for lower states, in our DFT code, 2 runs (48 atoms): 69 to 99 s each on 8 vCPUs (AMD EPYC, Intel Xeon).", "r²SCAN+rVV10 single point of a reference in our DFT code, 2 runs (1 to 2 atoms): 4 to 5 s each on 8 vCPUs (AMD EPYC, Intel Xeon)."]}